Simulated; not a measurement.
{"formula": "LiB3O5", "space_group": "Pna2_1", "property": "an insulator's gap by self-consistent GW, the same whatever the starting functional", "method": {"name": "QSGW, starting from the crystal as relaxed in r²SCAN", "program": "VASP 6.6.1; our DFT code", "as_run": ["QSGW, by VASP on top of our DFT code's G₀W₀, on the structure that r²SCAN relaxed in our DFT code, without spin–orbit coupling or phonons. Starting from HSE06, the levels and orbitals are iterated in both G and the screening."], "by_quantity": ["band gap, least direct gap: QSGW"], "in_general": "Quasiparticle self-consistent GW iterates the levels and orbitals until they reproduce themselves, so it doesn't depend on the starting functional. Its screening lacks the attraction between electrons and holes and is too weak, so its gaps were 0.55 eV wider than measured ones on average over 154 crystals (Großmann and colleagues, 2025). Spin–orbit coupling and phonons, which both narrow gaps, are left out. Our DFT code calculates the first step and VASP the further cycles. Our own scripts extrapolate the first step in plane waves and k-points, add the cycles' change, corrected for their coarse mesh, and interpolate onto denser bands."}, "notes": ["QSGW, by VASP on top of our DFT code's G₀W₀, on the structure that r²SCAN relaxed in our DFT code, without spin–orbit coupling or phonons. Starting from HSE06, the levels and orbitals are iterated in both G and the screening."], "values": {"band_gap_by_QSGW_in_eV": 11.6, "least_direct_gap_by_QSGW_in_eV": 11.6}, "structure": {"cell": {"a": 8.384, "b": 7.346, "c": 5.188}, "sites": [["Li", "4a", 0.0826, 0.0684, 0], ["B", "4a", 0.0093, 0.6647, 0.1367], ["B", "4a", 0.1576, 0.7486, 0.7589], ["B", "4a", 0.1949, 0.4422, 0.9405], ["O", "4a", 0.0589, 0.7986, 0.9628], ["O", "4a", 0.0853, 0.5032, 0.141], ["O", "4a", 0.1164, 0.2941, 0.7932], ["O", "4a", 0.1601, 0.8733, 0.5635], ["O", "4a", 0.2405, 0.5901, 0.7595]], "relaxed_in": "r²SCAN", "starting_structure": "a measured one from the Crystallography Open Database"}, "notes_on_the_results": {"notes": ["Band gap by QSGW: 11.60 eV, direct, at Γ. Other k-points, in another valley or along a flat band, lie so near an edge in energy that whether the gap is direct is too close to tell. Taken at face value, the valence band is 0.01 eV lower at a point near k = (0, 0.33, 0) than at Γ. Here k is in the reciprocal axes of the conventional cell.", "Between the two edge states HSE06 gives a gap of 8.35 eV, one step of GW from it gives 10.46 and QSGW gives 11.60."], "on_the_method": {"caveats": ["The numerical error is about ±0.16 eV, its largest part from the first step's extrapolations."], "uncertainty_of_the_calculation": {"band gap": "0.16 eV"}}}, "run_times": {"this_calculation": ["Our DFT code, G₀W₀@HSE06 quasiparticle energies with their ground state, 2 runs (36 atoms, 810 bands, 100 eV screening cutoff): 9.3 min (12 k-points) and 15 min (24 k-points) on 16 vCPUs (AMD EPYC).", "Our DFT code, G₀W₀@r²SCAN quasiparticle energies with their ground state, 3 runs (36 atoms, 2 k-points): from 2.3 min (810 bands, 100 eV screening cutoff) to 18 min (1,622 bands, 165 eV screening cutoff) on 4 vCPUs (Intel Xeon), summing to 24 min.", "Our DFT code, G₀W₀@r²SCAN quasiparticle energies with their ground state (36 atoms, 2 k-points, 3,126 bands, 260 eV screening cutoff): 17 min on 16 vCPUs (Intel Xeon).", "Our DFT code, r²SCAN single point with band energies (36 atoms, 45 k-points, bands at 10 k-points): 13 s on 16 vCPUs (Intel Xeon).", "Our DFT code, r²SCAN single point with band energies (36 atoms, 45 k-points, bands at 1 k-point): 10 s on 4 vCPUs (AMD EPYC)."]}}